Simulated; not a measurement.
{"formula": "GeSbP", "space_group": "Pm", "property": "lattice thermal conductivity", "of": {"temperature_K": 300}, "method": {"name": "the phonons' Boltzmann equation with three-phonon, four-phonon and isotope scattering, and wave-like tunnelling between branches, on forces from r²SCAN+rVV10", "program": "The DFT code, phono3py 4.13 and FourPhonon 1.3, with our own scripts for the force constants", "known_error": "In our test of r²SCAN near 300 K on 44 crystals that are bonded in three dimensions, it lay typically 13% above single crystals' measured values and 50% above polycrystals', and one in ten was off by a factor of 2."}, "notes": ["Sb and P are ordered here on sites with like surroundings, over which a real sample may mix them at random. The conductivity is the ordered model's. Scattering by disorder is left out, so the disordered alloy's may be several times lower, above all where it mixes unlike masses.", "The conductivity is a mean over directions, for the perfect lattice as it is at 0 K, whether or not that survives to this temperature.", "The force constants were fitted to the forces in 244 randomly displaced supercells, with Born charges found by perturbation theory with r²SCAN.", "The strongest bonds set the cubic forces' share, which says little of a loosely held atom.", "The carriers' medians are weighted by the heat that each mode carries, and that of the free path needn't be the product of the other two. These medians follow whichever modes still carry the heat, so more scattering can raise them.", "The carriers' speed along a direction is only its part that way, and the figures that name no direction are of the mean.", "Branches are counted from the lowest at each wavevector.", "The phonons' mesh has 1,881 wavevectors, and a listed mode's share of the heat is that of all its equivalent wavevectors together. The modes nearest Γ also stand for the longer waves that the mesh misses, so their shares, and those of the lowest frequencies, depend on the mesh.", "The grains' walls are taken to scatter every phonon. The values by axis within one grain include tunnelling.", "An element's sites are numbered in the order in which the structure lists them.", "Wavevectors q are in the reciprocal axes of the conventional cell.", "The values leave out spin–orbit coupling."], "caution": "The crystal's structure or ground state is in some doubt; see the notes after the results.", "values": {"conductivity_W_per_m_K": 11, "conductivity_by_axis_W_per_m_K": {"a": 7.1, "b": 19, "c": 6.0}, "principal_conductivities_W_per_m_K": [6.0, 7.3, 19], "isotopically_pure_conductivity_W_per_m_K": 11, "conductivity_in_100_nm_grains_W_per_m_K": 5.4, "conductivity_by_axis_within_one_100_nm_grain_W_per_m_K": {"a": 3.7, "b": 10, "c": 2.5}, "frequency_below_which_heat_is_carried_in_100_nm_grains_cm-1": {"50%": 63, "90%": 132}, "percent_of_heat_by_the_lowest_three_branches_in_100_nm_grains": 50, "lattice_thermal_diffusivity_mm2_per_s": 7.2, "isochoric_heat_capacity_MJ_per_m3_K": 1.49, "heat_carriers": {"median_free_path_nm": 91, "median_speed_km_per_s": 2.0, "median_lifetime_ps": 54, "percent_of_heat_capacity_that_carries_half_the_heat": 2.1}, "heat_carriers_along_the_best_direction": {"median_speed_km_per_s": 1.8, "median_lifetime_ps": 48, "percent_of_heat_capacity_that_carries_half_the_heat": 1.9}, "heat_carriers_along_the_worst_direction": {"median_speed_km_per_s": 1.3, "median_lifetime_ps": 72, "percent_of_heat_capacity_that_carries_half_the_heat": 0.46}, "frequency_below_which_heat_is_carried_cm-1": {"50%": 45, "90%": 119}, "percent_of_heat_by_frequency_cm-1": {"0 to 20": 13, "20 to 40": 27, "40 to 60": 28, "60 to 80": 7, "80 to 100": 6, "100 to 120": 10, "120 to 140": 6, "over 140": 4}, "percent_of_heat_by_branch": {"1": 15, "2": 27, "3": 28, "4": 3, "5": 9, "6": 10, "7 to 18": 10}, "modes_that_carry_the_most_heat": [{"branch": 3, "at": "q = (0, 1/19, 0)", "equivalent_wavevectors": 2, "frequency_cm-1": 22, "speed_km_per_s": 4.5, "lifetime_ps": 320, "percent_of_heat": 2.9}, {"branch": 3, "at": "q = (0, 1/19, 1/9)", "equivalent_wavevectors": 4, "frequency_cm-1": 27, "speed_km_per_s": 3.7, "lifetime_ps": 130, "percent_of_heat": 1.6}, {"branch": 3, "at": "q = (1/11, 1/19, 0)", "equivalent_wavevectors": 4, "frequency_cm-1": 26, "speed_km_per_s": 3.4, "lifetime_ps": 160, "percent_of_heat": 1.6}, {"branch": 2, "at": "q = (1/11, 0, 0)", "equivalent_wavevectors": 2, "frequency_cm-1": 12, "speed_km_per_s": 2.1, "lifetime_ps": 680, "percent_of_heat": 1.6}, {"branch": 3, "at": "q = (1/11, 0, 0)", "equivalent_wavevectors": 2, "frequency_cm-1": 21, "speed_km_per_s": 3.6, "lifetime_ps": 180, "percent_of_heat": 1.2}, {"branch": 2, "at": "q = (0, 0, 1/9)", "equivalent_wavevectors": 2, "frequency_cm-1": 12, "speed_km_per_s": 2.1, "lifetime_ps": 480, "percent_of_heat": 1.2}, {"branch": 3, "at": "q = (1/11, 1/19, −1/9)", "equivalent_wavevectors": 4, "frequency_cm-1": 29, "speed_km_per_s": 3.5, "lifetime_ps": 110, "percent_of_heat": 1.1}, {"branch": 1, "at": "q = (1/11, 0, 0)", "equivalent_wavevectors": 2, "frequency_cm-1": 9, "speed_km_per_s": 1.8, "lifetime_ps": 620, "percent_of_heat": 1.1}], "heat_capacity_weighted_anharmonic_linewidth_percent_of_frequency": 0.52, "cubic_forces_at_classical_thermal_displacements_percent_of_harmonic": 17, "four_phonon_percent_of_heat_carrying_phonons_scattering": 11, "tunnelling_percent_of_conductivity": 0}, "structure": {"cell": {"a": 5.907, "b": 3.759, "c": 7.012, "beta": 101.31}, "sites": [["Ge", "1a", 0, 0, 0], ["Ge", "1b", 0.4553, 0.5, 0.8095], ["Sb", "1a", 0.1297, 0, 0.3887], ["Sb", "1b", 0.4925, 0.5, 0.4339], ["P", "1a", 0.5991, 0, 0.0004], ["P", "1b", 0.0549, 0.5, 0.8091]], "relaxed_in": "r²SCAN+rVV10", "starting_structure": "a calculated one from the Alexandria database"}, "ground_state": {"method": "r²SCAN+rVV10", "program": "dft", "energy_above_hull_meV_per_atom": 82, "magnetic_order": "none"}, "notes_on_the_results": {"notes": ["The direction of the lowest principal value lies 12° from c.", "The conductivity would be 14% higher without four-phonon scattering, and 3% lower in the relaxation-time approximation.", "Our own correction for the longest sound waves, which phono3py's mesh samples poorly, gives 9% of the conductivity.", "By the fitted force constants, the lowest optical mode at Γ is 55 cm⁻¹, moving the atoms mostly along b, with 46% of its kinetic energy on Sb (23% on Sb2 and 23% on Sb1), 38% on Ge (20% on Ge1 and 18% on Ge2) and 16% on P; and the lowest mode of the waves that double the cell, at q = (1/2, 0, 0), is 31 cm⁻¹, with 70% of its kinetic energy on Sb (42% on Sb1 and 28% on Sb2) and 22% on Ge (13% on Ge1). Under 40 cm⁻¹ the fit can be off by tens of cm⁻¹, and can hide a weak instability. A mode can be low because its atoms are heavy, so these shares needn't show which atom is held most loosely.", "A separate calculation of its harmonic spectrum, by frozen waves, found no imaginary mode at its own wavevectors.", "The remaining notes are on the crystal's structure and ground state.", "In r²SCAN+rVV10, a gap as narrow as this crystal's is often half the real one, or less."]}, "run_times": {"this_property": ["Drawing of randomly displaced supercells: 1 s on 4 vCPUs (AMD EPYC).", "r²SCAN+rVV10 single point, 248 runs: from 5 s (18 atoms, 36 k-points) to 47 s (30 atoms, 42 k-points) on 16 vCPUs, summing to 60 min.", "r²SCAN DFPT permittivity and Born charges with their ground state (6 atoms, 252 k-points, further k-points of its own for the field's response): 90 s on 16 vCPUs (Intel Xeon).", "phono3py and FourPhonon, phonon Boltzmann transport with three-phonon scattering and randomly sampled four-phonon processes, after a fit of force constants to given forces (6 atoms, 1,881 three-phonon q-points): 7.0 min on 16 vCPUs (AMD EPYC).", "Together these used 18 vCPU-hours."]}}